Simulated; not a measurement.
{"formula": "Sr2Au4Sn3Sb", "space_group": "P-4m2", "property": "relaxed structure and formation energy", "method": {"name": "r²SCAN", "program": "dft", "known_error": "On alloys and other crystals with few anions or none in our tests, it missed measured formation enthalpies by 0.05 eV per atom and volumes by 1.5% on average. Its competing phases and elements may have used any of our builds. Put on one zero, their energies agreed within 0.13 meV per atom in nine of ten, but about one magnetic run in fifty ended in another state."}, "notes": ["A learned potential took the relaxation's first steps, and DFT finished it. No distortion of lower symmetry was looked for, except any that an order of spins or orbitals brings, so the crystal may be unstable against one.", "The values with spin–orbit coupling rest on a further run, with no atom moved. All the others leave it out.", "The hull is built from a list of measured and predicted phases of these elements, in the same method. Most of those were relaxed by a learned potential and then loosely by DFT, which in a few left the potential's cell as it was.", "In our tests the cohesive energies of 22 transition metals missed by 0.4 eV per atom on average, and a compound carries its elements' errors in proportion.", "The states at the Fermi level are averaged over about 0.1 eV.", "A label such as Au1 counts that element's sites, in the structure's order.", "The formation energy is relative to fcc Sr (ferromagnetic in r²SCAN, unlike the real metal; the moments lower that metal by about 8 meV per Sr atom), fcc Au, grey Sn and rhombohedral Sb.", "Our list of phases has no other structure of this formula, so none was compared.", "r²SCAN puts grey tin, the reference for Sn, about 0.1 eV per atom too far below white tin, the metal (against the real difference in Mehl et al., arXiv:2010.07168). So a metal's formation energy can be about 0.1 eV too high for each Sn atom, as our fit to measured intermetallics also finds, with a wide scatter. That changes its energy above the hull only where elemental Sn is a competing phase."], "values": {"formation_energy_eV_per_atom": -0.577, "energy_above_hull_meV_per_atom": 47, "cohesive_energy_eV_per_atom": 3.54, "band_gap_eV": 0.0, "states_at_fermi_level_per_eV_per_atom": 0.38, "unenhanced_sommerfeld_coefficient_mJ_per_K2_per_mol_of_atoms": 0.89, "density_g_per_cm3": 9.4, "volume_Å3_per_atom": 25.46, "magnetic_order": "none", "formation_energy_with_spin_orbit_eV_per_atom": -0.586, "band_gap_with_spin_orbit_eV": 0.0, "states_at_fermi_level_with_spin_orbit_per_eV_per_atom": 0.39, "dimensions_of_bonding": 3, "is_polar": false, "nearest_neighbours_Å": {"Au–Sn": 2.67, "Au–Sb": 2.83, "Sr–Au": 3.57}, "neighbours": {"Sr": "8 Au (4 at 3.57 and 4 at 3.65 Å), 6 Sn (4 at 3.59 and 2 at 3.79 Å) and 2 Sb at 3.79 Å [1 more Sn at 4.08 Å]", "Au1 and Au2": "4 Sn at 2.77 Å, 4 Au at 3.37 Å and 4 Sr at 3.57 Å", "Au3": "3 Sn (1 at 2.67 and 2 at 2.83 Å), 2 Sb at 2.83 Å and 4 Sr at 3.65 Å", "Sn1": "4 Au at 2.83 Å, 4 Sb at 3.37 Å and 4 Sr at 3.79 Å [distorted cuboctahedron]", "Sn2": "5 Au (1 at 2.67 and 4 at 2.77 Å) and 4 Sr at 3.59 Å [1 more Sr at 4.08 Å]", "Sb": "4 Au at 2.83 Å, 4 Sn at 3.37 Å and 4 Sr at 3.79 Å [distorted cuboctahedron]"}, "lowest_mixture_of_other_formulas": [{"formula": "SrAu2Sn2", "space_group": "P4/nmm", "share_of_atoms": 0.5, "formation_energy_eV_per_atom": -0.585, "structure_is_from": "the Materials Project"}, {"formula": "SrAuSb", "space_group": "P6_3/mmc", "share_of_atoms": 0.3, "formation_energy_eV_per_atom": -1.019}, {"formula": "AuSn", "space_group": "P6_3/mmc", "share_of_atoms": 0.2, "formation_energy_eV_per_atom": -0.13, "structure_is_from": "the Materials Project"}], "energy_above_that_mixture_meV_per_atom": 47}, "structure": {"cell": {"a": 4.763, "c": 11.223}, "sites": [["Sr", "2g", 0, 0.5, 0.2375], ["Au", "1a", 0, 0, 0], ["Au", "1b", 0.5, 0.5, 0], ["Au", "2g", 0, 0.5, 0.6365], ["Sn", "1c", 0.5, 0.5, 0.5], ["Sn", "2g", 0, 0.5, 0.8744], ["Sb", "1d", 0, 0, 0.5]], "relaxed_in": "r²SCAN", "before_relaxation": {"source": "a calculated one from the Alexandria database", "space_group": "P-4m2", "cell": {"a": 4.807, "c": 11.338}, "sites": [["Sr", "2g", 0, 0.5, 0.2374], ["Au", "1a", 0, 0, 0], ["Au", "1b", 0.5, 0.5, 0], ["Au", "2g", 0, 0.5, 0.6376], ["Sn", "1c", 0.5, 0.5, 0.5], ["Sn", "2g", 0, 0.5, 0.8747], ["Sb", "1d", 0, 0, 0.5]]}}, "notes_on_the_results": {"notes": ["No lower state came from starting with parallel spins."]}, "run_times": {"relaxation_and_ground_state": ["The learned potential PET-MAD, first guess at the structure, which DFT may not use (10 atoms): 16 s on 4 vCPUs (AMD EPYC).", "r²SCAN single point, 5 runs (10 atoms): from 13 s (32 k-points, spin-polarised) to 29 s (384 k-points) on 4 vCPUs (AMD EPYC), summing to 95 s.", "r²SCAN relaxation (10 atoms, 144 k-points, 5 steps): 30 s on 4 vCPUs (AMD EPYC).", "r²SCAN single point with band energies (10 atoms, 192 k-points, bands at 101 k-points): 16 s on 16 vCPUs (AMD EPYC).", "r²SCAN single point with density of states (10 atoms, 72 k-points, 576-point k-mesh for the density of states): 28 s on 4 vCPUs (AMD EPYC).", "r²SCAN+SOC single point with density of states (10 atoms, 72 k-points, 576-point k-mesh for the density of states): 43 s on 16 vCPUs (AMD EPYC).", "Together these used 27 vCPU-minutes."]}}